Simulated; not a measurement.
{"formula": "RbBeScS3", "space_group": "Cmcm", "property": "band gap", "method": {"name": "HSE06, without phonons or spin–orbit coupling, but for the values that name the coupling", "program": "dft", "known_error": "In our tests on 150 semiconductors to which it gave 1 to 4 eV, HSE06 missed the measured gap by 0.3 eV on average, and was up to about 1 eV too narrow in ionic ones."}, "notes": ["Coordinates of k are in the reciprocal axes of the conventional cell."], "values": {"band_gap_eV": 3.12, "gap_type": "indirect", "valence_top_at": "Γ", "conduction_bottom_at": "zone-boundary point k = (0, 1, 0)", "least_direct_gap_eV": 3.18, "least_direct_gap_at": "zone-boundary point k = (0, 1, 0)", "band_gap_with_spin_orbit_eV": 3.12}, "structure": {"cell": {"a": 3.707, "b": 14.675, "c": 9.888}, "sites": [["Rb", "4c", 0, 0.2611, 0.25], ["Be", "4c", 0, 0.5382, 0.25], ["Sc", "4a", 0, 0, 0], ["S", "4c", 0, 0.9511, 0.25], ["S", "8f", 0, 0.388, 0.5698]], "relaxed_in": "r²SCAN", "starting_structure": "a calculated one from the Open Quantum Materials Database"}, "ground_state": {"method": "r²SCAN", "program": "dft", "energy_above_hull_meV_per_atom": 0, "band_gap_eV": 2.43, "magnetic_order": "none"}, "notes_on_the_results": {"notes": ["Spin–orbit coupling doesn't change the gap in r²SCAN on this structure, and so is taken not to change HSE06's."]}, "run_times": {"this_property": ["HSE06 single point (12 atoms, 48 k-points): 11 s on 16 vCPUs (Intel Xeon).", "r²SCAN+SOC single point with band energies (12 atoms, 48 k-points, with a search for the band edges over many further k-points): 11 s on 16 vCPUs (Intel Xeon).", "Together these used 5.9 vCPU-minutes.", "Of these, the runs added for a study of the band edges with spin–orbit coupling (methods run: r²SCAN+SOC) used 2.9 vCPU-minutes.", "A calculation may also rest on runs that weren't added for it."]}}